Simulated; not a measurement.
{"formula": "Sr2ZrRuO6", "space_group": "Fm-3m", "property": "magnetic moments under pressure", "method": {"name": "r²SCAN, from cells of slightly less and more volume with the shape and atoms relaxed, at 0 K", "program": "dft", "known_error": "In our tests of r²SCAN on three strongly magnetic metals, the net moment's fall with pressure was within 12% of the measured one in two of them, but three times too small in YFe₂, and in 29 crystals whose d ln m/d ln V was 1 or more, another meta-GGA found no magnetic order in half, and typically differed by a factor of two in the rest."}, "notes": ["The remaining notes are on the crystal's structure and ground state.", "Without a U, r²SCAN can turn an insulating oxide or halide with moments into a metal.", "r²SCAN can give a metal moments that are too large, or that the real one lacks, and can choose the wrong order."], "caution": "The crystal's structure or ground state is in some doubt; see the notes after the results.", "structure": {"cell": {"a": 8.061}, "sites": [["Sr", "8c", 0.25, 0.25, 0.25], ["Zr", "4a", 0, 0, 0], ["Ru", "4b", 0.5, 0.5, 0.5], ["O", "24e", 0.2557, 0, 0]], "relaxed_in": "r²SCAN", "starting_structure": "a calculated one from the Alexandria database"}, "values": {"log_moment_slope_with_log_volume": 0.11, "hydrostatic_bulk_modulus_GPa": 181}, "ground_state": {"method": "r²SCAN", "program": "dft", "energy_above_hull_meV_per_atom": 10, "magnetic_order": "ferromagnetic"}, "notes_on_the_results": {"notes": ["With 2% less and more volume (steps of 0.02 in ln V), and the shape and atoms relaxed, in the same magnetic order, the pressure changes by +3.77 and −3.45 GPa, which is a bulk modulus of 181 GPa.", "The integral of the spin density's size, which is 0.22 μB per atom, changes by −0.23% when squeezed and by +0.23% when stretched, so d ln m/d ln V is 0.11. The net moment doesn't change.", "The remaining notes are on the crystal's structure and ground state.", "The Ru ions lie on a symmetry axis and, by a rough count from the net moment, may have their d level partly filled. Uniform strains that split it led to no clearly lower state, but no run started from a Jahn–Teller distortion that alternates from ion to ion. So r²SCAN could have missed a gap that needs such a distortion, or an order of the orbitals or charges.", "The ground state leaves out spin–orbit coupling, which is strong on Ru, and can change or remove the moments, and with them the order and any gap."]}, "run_times": {"this_property": ["r²SCAN relaxation in a fixed cell, 3 runs (10 atoms, 9×9×9 k-mesh, spin-polarised): from 9 s (2 steps) to 12 s (3 steps) on 16 vCPUs, summing to 30 s."]}}